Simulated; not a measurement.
{"formula": "Nb5Ru6Pd", "space_group": "Immm", "property": "plasma frequency and Fermi velocity", "method": {"name": "r²SCAN", "program": "The DFT code and BoltzTraP2 26.3.1", "known_error": "In our tests on 28 metals, its plasma frequencies missed the measured ones by 13% in the median and were mostly too high, most of all in the magnets Fe and FeSn, at 1.7 and 2.6 times the measured."}, "notes": ["BoltzTraP2 interpolated the bands from 3306 irreducible k-points. The sums over the Fermi surface are at 300 K, without spin–orbit coupling. The plasma frequency is Drude's, unscreened. All electrons are taken to have one mean free path λ, which isn't calculated. Correlations that make electrons heavier are left out."], "structure": {"cell": {"a": 4.324, "b": 6.74, "c": 12.814}, "sites": [["Nb", "2a", 0, 0, 0], ["Nb", "4i", 0, 0, 0.3571], ["Nb", "4j", 0.5, 0, 0.1793], ["Ru", "4h", 0, 0.2791, 0.5], ["Ru", "8l", 0, 0.23, 0.1702], ["Pd", "2d", 0.5, 0, 0.5]], "relaxed_in": "r²SCAN", "starting_structure": "a calculated one from the Alexandria database"}, "values": {"plasma_frequency_eV": 2.47, "rms_fermi_velocity_1e5_m_per_s": 2.17, "resistivity_times_mean_free_path_1e-16_ohm_m2": 20.2, "lowest_plasma_frequency_eV": 2.3, "highest_plasma_frequency_eV": 2.76, "resistivity_times_mean_free_path_along_best_axis_1e-16_ohm_m2": 17.2, "resistivity_times_mean_free_path_along_worst_axis_1e-16_ohm_m2": 23.4}, "ground_state": {"method": "r²SCAN", "program": "dft", "energy_above_hull_meV_per_atom": 46, "magnetic_order": "none"}, "notes_on_the_results": {"notes": ["The plasma frequency is 2.76 eV along a, 2.34 along b and 2.30 along c, with a root mean square of 2.47. On their own k-mesh, these sums have 0.78 states per eV and atom at the Fermi level.", "The resistivity times λ is 17.2 × 10⁻¹⁶ Ω m² along a, 20.9 along b and 23.4 along c, with a harmonic mean of 20.2."]}, "run_times": {"this_property": ["r²SCAN single point with band energies, 13 runs (12 atoms, 243 k-points): from 11 s (bands at 77 k-points) to 32 s (bands at 826 k-points) on 16 vCPUs (AMD EPYC), summing to 5.1 min.", "BoltzTraP2, band interpolation and Boltzmann transport, 4 runs (12 atoms, 8 bands): from 3 s (77 irreducible k-points) to 9 s (1,272 irreducible k-points) on 4 vCPUs (Intel Xeon), summing to 20 s.", "BoltzTraP2, band interpolation and Boltzmann transport (12 atoms, 8 bands, 3,306 irreducible k-points): 58 s on 32 vCPUs (AMD EPYC).", "Together these used 1.9 vCPU-hours."]}}